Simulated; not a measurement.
{"formula": "GaPaI6", "space_group": "C2/m", "property": "spin–orbit splittings at the band edges", "method": {"name": "r²SCAN with spin–orbit coupling", "program": "dft", "known_error": "In our tests on 11 semiconductors with no atom heavier than tellurium, r²SCAN's split-off energies were typically 5% under the measured ones (in Carrier and Wei, arXiv:cond-mat/0403409), while its gaps are usually too narrow, and its spin splittings have had only one test against measurement (Sakano et al., arXiv:1205.3005)."}, "notes": ["The bands, and so the gap, were made self-consistent with spin–orbit coupling, with no atom moved.", "The crystal has an inversion, which with time reversal keeps every level twofold, so no band's spins are split.", "Coordinates of k are in the reciprocal axes of the conventional cell.", "The remaining notes are on the crystal's structure and ground state.", "Few compounds of Pa have been made, so a missing competing phase is likelier than usual.", "Where empty 5f levels set the gap, that in r²SCAN+rVV10 can be far narrower than a hybrid functional's, and we haven't tested it against measurement.", "With spin–orbit coupling a gap in r²SCAN+rVV10 is usually too narrow, so it needn't be nearer the real one than the gap without."], "values": {"r²SCAN_gap_without_the_coupling_eV": 1.0, "r²SCAN_gap_with_the_coupling_eV": 0.84, "valence_top_at": "zone-boundary point k = (0, 0, 0.5)", "conduction_bottom_at": "Γ", "valence_spin_splitting_meV": 0, "valence_spin_splitting_coefficient_α_eV_Å": 0, "conduction_spin_splitting_meV": 0, "conduction_spin_splitting_coefficient_α_eV_Å": 0}, "structure": {"cell": {"a": 7.638, "b": 12.467, "c": 7.537, "beta": 107.49}, "sites": [["Ga", "2a", 0, 0, 0], ["Pa", "2d", 0, 0.5, 0.5], ["I", "4i", 0.2504, 0, 0.7292], ["I", "8j", 0.2277, 0.3352, 0.7434]], "relaxed_in": "r²SCAN+rVV10", "starting_structure": "a calculated one from the Alexandria database"}, "ground_state": {"method": "r²SCAN+rVV10", "program": "dft", "energy_above_hull_meV_per_atom": 29, "magnetic_order": "none"}, "notes_on_the_results": {"notes": ["Without the coupling, neither edge is a threefold level that lies clear of the other bands, so no split-off energy is given."]}, "run_times": {"this_property": ["r²SCAN single point, 2 runs (8 atoms): 14 s (30 k-points) and 33 s (5×5×5 k-mesh) on 4 vCPUs (Intel Xeon).", "r²SCAN single point with band energies, 3 runs (8 atoms, 30 k-points): from 29 s (bands at 34 k-points) to 38 s (bands at 77 k-points) on 4 vCPUs (Intel Xeon), summing to 1.7 min.", "r²SCAN+SOC single point with band energies (8 atoms, 30 k-points, with a search for the band edges over many further k-points): 10 s on 16 vCPUs (AMD EPYC).", "Together these used 13 vCPU-minutes."]}}